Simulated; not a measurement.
{"formula": "NaPmIn2I6", "space_group": "R3", "property": "effective masses", "method": {"name": "r²SCAN+rVV10 without spin–orbit coupling or phonons, as the bare bands' conductivity masses, averaged over each edge's carriers at 300 K", "program": "Our DFT code and BoltzTraP2 26.3.1", "known_error": "We have no test with 4f electrons in the core, and in our tests against HSE06 with spin–orbit coupling, r²SCAN's mean masses were 8% off for the electrons of 12 semiconductors and 13% off for the holes of nine, which were mostly too light."}, "notes": ["A carrier's mass is the harmonic mean over directions.", "The distance to the next band is the least at one k-point, among the states within 0.1 eV of the edge.", "Spin–orbit coupling on its heavy atoms can change the masses markedly.", "Real 4f levels, which are left out, can lie within the gap, and then take the place of a band edge.", "Coordinates of k are in the reciprocal axes of the conventional cell.", "The remaining notes are on the crystal's structure and ground state.", "Pm is calculated as trivalent, with its 4f electrons held in the core, so their moment and levels are left out. Its PAW file is pslibrary's, regenerated with an added f projector that was set by agreement with VASP.", "The gap in r²SCAN+rVV10 is usually too narrow, but the 4f levels that are left out, above all Pr's and Tb's, can really lie inside a wide gap, and make the real one narrower still.", "The ground state's values with spin–orbit coupling are our DFT code's without it, plus the changes that VASP finds in r²SCAN, since our DFT code can't add it with our PAW files that hold 4f electrons in the core."], "structure": {"cell": {"a": 8.421, "c": 20.724}, "sites": [["Na", "3a", 0, 0, 0], ["Pm", "3a", 0, 0, 0.4943], ["In", "3a", 0, 0, 0.2847], ["In", "3a", 0, 0, 0.7929], ["I", "9b", -0.0041, 0.3968, 0.2396], ["I", "9b", 0.0646, 0.7089, 0.0696]], "relaxed_in": "r²SCAN+rVV10", "starting_structure": "a calculated one from the Alexandria database"}, "values": {"electron_mass_mₑ": 2.4, "electron_masses_by_direction_mₑ": {"in the ab plane": 3.1, "along c": 1.7}, "electron_density_of_states_mass_mₑ": 4.4, "effective_density_of_conduction_states_at_300_K_per_cm3": 2.3e+20, "conduction_bottom_at": "zone-boundary point k = (0.5, 0, 0.5)", "distance_to_the_next_conduction_band_eV": 0.0, "hole_mass_mₑ": 2.2, "hole_masses_by_direction_mₑ": {"in the ab plane": 1.6, "along c": 10}, "hole_density_of_states_mass_mₑ": 2.5, "effective_density_of_valence_states_at_300_K_per_cm3": 9.9e+19, "valence_top_at": "Γ", "distance_to_the_next_valence_band_eV": 0.11}, "ground_state": {"method": "r²SCAN+rVV10", "program": "our DFT code", "energy_above_hull_meV_per_atom": 54, "magnetic_order_without_4f_moments": "none"}, "run_times": {"this_property": ["Our DFT code, r²SCAN+rVV10 single point with band energies (10 atoms, 3×3×3 k-mesh, bands at 23 k-points): 30 s on 4 vCPUs (Intel Xeon).", "Our DFT code, r²SCAN+rVV10 single point with band energies, 4 runs (10 atoms, 3×3×3 k-mesh): from 26 s (bands at 264 k-points) to 77 s (bands at 320 k-points) on 16 vCPUs (Intel Xeon), summing to 3.0 min.", "BoltzTraP2, band interpolation and Boltzmann transport (10 atoms, 5 bands, 436 irreducible k-points): 3 s on 4 vCPUs (AMD EPYC).", "Together these used 50 vCPU-minutes."]}}